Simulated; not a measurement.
{"formula": "Ge2TeSe", "space_group": "Pm", "property": "effective masses", "method": {"name": "HSE06 with spin–orbit coupling and without phonons, as the bare bands' conductivity masses, averaged over each edge's carriers at 300 K", "program": "dft"}, "notes": ["Coordinates of k are in the reciprocal axes of the conventional cell."], "caution": "Some of these results are doubtful; see the notes after them.", "values": {"electron_mass_mₑ": 0.2, "electron_mass_in_the_lightest_direction_mₑ": 0.14, "electron_mass_in_the_heaviest_direction_mₑ": 0.33, "electron_density_of_states_mass_mₑ": 0.29, "effective_density_of_conduction_states_at_300_K_per_cm3": 3.9e+18, "hole_mass_mₑ": 0.1, "hole_mass_in_the_lightest_direction_mₑ": 0.081, "hole_mass_in_the_heaviest_direction_mₑ": 0.15, "hole_density_of_states_mass_mₑ": 0.097, "effective_density_of_valence_states_at_300_K_per_cm3": 7.6e+17}, "structure": {"cell": {"a": 4.276, "b": 4.045, "c": 5.91, "beta": 94.32}, "sites": [["Ge", "1a", 0, 0, 0], ["Ge", "1b", 0.4645, 0.5, 0.4688], ["Te", "1a", 0.9223, 0, 0.5162], ["Se", "1b", 0.3965, 0.5, 0.03]], "relaxed_in": "r²SCAN+rVV10", "starting_structure": "an ordered model of a disordered alloy, made by putting other elements into a structure from the Materials Project or the Crystallography Open Database and relaxing it with the learned potential PET-OMat"}, "ground_state": {"method": "r²SCAN+rVV10", "program": "dft", "energy_above_hull_meV_per_atom": 58, "magnetic_order": "none"}, "notes_on_the_results": {"notes": ["Electrons at 300 K, from the DFT code's levels in HSE06, with spin–orbit coupling. The sums are on a k-mesh of 102,080 points, which is filled where there are carriers. HSE06's levels were found at 768 distinct points, and give a gap of 0.10 eV. Of the electrons, 50% lie in one valley at the zone-boundary point k = (0, 0.5, 0.5) and 50% in two valleys near k = (0.47, 0, 0.4), 0.02 eV further from the gap.", "Over all their valleys, the conductivity mass is 0.14 mₑ at 14° from a, 0.21 at 14° from the normal to the ab plane and 0.33 along b, with a harmonic mean of 0.20. The density-of-states mass is 0.29 mₑ, and so the complexity factor is 1.7, which is that mass over the conductivity mass's harmonic mean in all three directions, both unrounded, to the power 3/2. Among the calculated states within 0.1 eV of the edge and the valleys within 0.2 eV, the next band lies at least 0.31 eV higher at the same wavevector.", "HSE06 can misplace one valley against another by 0.1 eV. The assured values, the least that are left with any one moved that far, though none beyond 0.2 eV is moved towards the edge, are 0.18 mₑ for the density-of-states mass and 1.1 for the complexity factor. With such a move either way, of the farther valleys too, or with none, the conductivity mass is estimated at 0.11 to 0.17 mₑ in whichever direction is then lightest, and 0.31 to 0.35 in the heaviest.", "The least direct gap is only 0.12 eV. Light masses often go nearly as that gap, and then share HSE06's error in it. Their mean at 300 K can be well above the mass at the edge itself.", "Holes at 300 K, from the DFT code's levels in HSE06, with spin–orbit coupling. The sums are on a k-mesh of 199,680 points, which is filled where there are carriers. HSE06's levels were found at 417 distinct points, and give a gap of 0.10 eV. The holes lie in two valleys near k = (0.47, 0, 0.39). Another maximum is 0.28 eV further from the gap, in four valleys near k = (0.25, 0.14, −0.39). At the edge the first two levels, usually one band's two spins, lie 0.16 eV apart. The density-of-states mass allows for that, and the distance to the next band is taken from their mean.", "Over all their valleys, the conductivity mass is 0.081 mₑ at 6° from the normal to the ab plane, 0.10 along b and 0.15 at 6° from a, with a harmonic mean of 0.10. The density-of-states mass is 0.097 mₑ, and so the complexity factor is 0.9, which is that mass over the conductivity mass's harmonic mean in all three directions, both unrounded, to the power 3/2. Among the calculated states within 0.1 eV of the edge, the next band lies at least 0.86 eV lower at the same wavevector.", "The remaining notes are on the crystal's structure and ground state.", "The ground state's bands, in r²SCAN+rVV10, touch or overlap only slightly, and that functional can close a real gap."], "on_the_method": {"known_error": "We have no test on so narrow a gap, and in our tests on 15 crystals without moments and with gaps over 1 eV, HSE06's electron masses were typically 10% from the measured ones, while holes' are less sure."}}, "run_times": {"this_property": ["HSE06 single point with band energies, 3 runs (4 atoms, 168 k-points): from 20 s (bands at 9 k-points) to 27 s (bands at 6 k-points) on 16 vCPUs (AMD EPYC), summing to 71 s.", "r²SCAN single point with band energies, 2 runs (4 atoms, 75 k-points, bands at 132 k-points): 9 to 10 s each on 4 vCPUs (AMD EPYC).", "HSE06+SOC single point with band energies, 102 runs (4 atoms, 168 k-points): from 2.0 min (bands at 12 k-points) to 3.8 min (bands at 13 k-points) on 16 vCPUs, summing to 5.1 h.", "Together these used 81 vCPU-hours."]}}